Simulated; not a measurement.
{"material": "amorphous Hf₀.₆Ga₀.₄O₁.₃₁N₀.₃₃ on SiGe₃", "family": "amorphous insulators on silicon, germanium and other cubic channels", "design": {"channel": "SiGe3", "host": "Hf", "guest": "Ga", "share": 0.4, "nitrogen": 0.2}, "what": "one periodic stack of amorphous Hf₀.₆Ga₀.₄O₁.₃₁N₀.₃₃ and SiGe₃(001), with two interfaces", "formula": "Ga20Hf30Ge64N20O76Si24", "method": "A stack is periodic, with two abrupt interfaces on SiGe₃(001), and has no native oxide, interlayer, hydrogen or fixed charge. The insulator has just enough extra anions to take the electrons of the faces' cut bonds. The channel is an unstrained, ordered cell of eight atoms, and not a random alloy. The insulator was melted and quenched between the faces by the learned potential PET-MAD, with every mass set to 25 u, under restraints that keep the channel whole, its back bonds free of anions, the anions apart and the film unpolarised. Then r²SCAN relaxed it for up to about eight steps at one k-point, with the channel's inner planes held, and lined up the two sides by the potentials at their atoms. The insulator's edges are medians over 6 cells of the glass alone, which PET-MAD quenched and r²SCAN relaxed. They are from PBE0 with 1/ε∞ of exact exchange, in one snapshot of PET-MAD's zero-point and 300 K vibrations. The channel's edges are HSE06's at r²SCAN's lattice, with the valence edge raised as spin–orbit coupling raises r²SCAN's. The code is our DFT code, but for the channel's lattice and spin–orbit shift and the glass's ε∞, which are VASP's.", "check_against_measurements": {"summary": "This method failed its check, against internal photoemission from one group on 12 channels and photoemission from seven groups on silicon. Between channels, a change in the insulator's conduction edge over the channel's valence edge was 0.68 eV off (root mean square), where 0.5 was allowed and predicting no change gives 0.70. A change of insulator was 0.69 eV off for electrons, against 0.64, and 0.87 for holes, against 0.92. Without silica, both were about twice as far off as predicting no change. Against internal photoemission, the conduction edges of insulators other than silica lay 0.5 eV too low on silicon, on average, and 0.5 eV too high on germanium. Barriers for holes were 0.7 eV too high on average, and Al₂O₃'s and HfO₂'s on silicon 0.9 to 2.3 eV too high. Nine of the alloy channels weren't compared, SiGe among them. The channel's gap, which the barrier for electrons subtracts, is unchecked, as are the density, the permittivity and the bonds.", "properties": {}}, "caveats": ["The potential feels no long-range field, and it sets where the ions near the interface end up, and so the interface's dipole. Melting eight pairs again in r²SCAN moved their mean barriers by up to 0.7 eV, and the standard errors leave that out.", "A stack has a gap if r²SCAN gives it over 0.3 eV at its one k-point. The others are averaged in, and the mean is unsound if they are the majority.", "By our own rule, a cell is partly crystallised if its cations' strongest Bragg peak is over half a perfect crystal's. Glassy ones have 0.15 to 0.4 of it, and some lie between.", "The hybrid's gaps of these glasses can miss those of real films by about 2 eV either way. Silica's is 9.9 eV against a measured 8.9 (Afanas'ev and Stesmans, 2000)."], "this_stack": {"electron_barrier_ev": 1.25, "hole_barrier_ev": 2.694, "r2scan_gap_at_one_k_point_ev": 1.181}, "mean_of_all_stacks": {"electron_barrier_ev": 1.472, "hole_barrier_ev": 2.472, "percent_with_a_gap": 80.0}, "partly_crystallised": false, "strongest_bragg_peak_of_the_cations": 0.224, "mean_atom_of_the_channel_faces": {"bonds_to_insulator_anions": 2.0, "bonds_to_insulator_cations": 0.125, "bonds_along_the_face": 0.0, "share_with_under_four_bonds": 0.0}, "largest_force_left_ev_angstrom": 0.061, "quench_ps": 13.8, "structure_from_learned_potential": {"lattice_angstrom": [[11.229, 0.0, 0.0], [0.0, 11.229, 0.0], [0.0, 0.0, 31.48]], "sites_fractional": [["Ge", 0.0277, 0.0204, 0.438], ["Ge", 0.2291, 0.2461, 0.4575], ["Ge", 0.9867, 0.4798, 0.4447], ["Ge", 0.2509, 0.7592, 0.4372], ["Ge", 0.463, 0.9542, 0.4498], ["Ge", 0.7629, 0.2589, 0.4421], ["Ge", 0.5143, 0.5165, 0.4416], ["Ge", 0.7369, 0.7488, 0.4374], ["Ge", 0.3664, 0.1233, 0.4091], ["Ge", 0.3692, 0.6201, 0.3973], ["Ge", 0.8744, 0.1217, 0.3977], ["Ge", 0.8775, 0.6234, 0.3995], ["Si", 0.1321, 0.3716, 0.4028], ["Si", 0.1359, 0.8863, 0.3938], ["Si", 0.6287, 0.3758, 0.3997], ["Si", 0.614, 0.8815, 0.3982], ["Si", 0.2583, 0.0098, 0.3555], ["Si", 0.2454, 0.4945, 0.3566], ["Si", 0.7453, 0.9986, 0.3565], ["Si", 0.7496, 0.4994, 0.3564], ["Ge", 0.0029, 0.2531, 0.3571], ["Ge", 0.0041, 0.7538, 0.3567], ["Ge", 0.4969, 0.2461, 0.3605], ["Ge", 0.4992, 0.7489, 0.3554], ["Ge", 0.1264, 0.1236, 0.3121], ["Ge", 0.3736, 0.3764, 0.3121], ["Ge", 0.1264, 0.6236, 0.3121], ["Ge", 0.3736, 0.8764, 0.3121], ["Ge", 0.6264, 0.1236, 0.3121], ["Ge", 0.8736, 0.3764, 0.3121], ["Ge", 0.6264, 0.6236, 0.3121], ["Ge", 0.8736, 0.8764, 0.3121], ["Ge", 0.0014, 0.9986, 0.2665], ["Ge", 0.2486, 0.2514, 0.2665], ["Ge", 0.0014, 0.4986, 0.2665], ["Ge", 0.2486, 0.7514, 0.2665], ["Ge", 0.5014, 0.9986, 0.2665], ["Ge", 0.7486, 0.2514, 0.2665], ["Ge", 0.5014, 0.4986, 0.2665], ["Ge", 0.7486, 0.7514, 0.2665], ["Ge", 0.3736, 0.1236, 0.222], ["Ge", 0.3736, 0.6236, 0.222], ["Ge", 0.8736, 0.1236, 0.222], ["Ge", 0.8736, 0.6236, 0.222], ["Si", 0.1264, 0.3764, 0.2219], ["Si", 0.1264, 0.8764, 0.2219], ["Si", 0.6264, 0.3764, 0.2219], ["Si", 0.6264, 0.8764, 0.2219], ["Si", 0.2486, 0.9986, 0.1784], ["Si", 0.2486, 0.4986, 0.1784], ["Si", 0.7486, 0.9986, 0.1784], ["Si", 0.7486, 0.4986, 0.1784], ["Ge", 0.0014, 0.2514, 0.1783], ["Ge", 0.0014, 0.7514, 0.1783], ["Ge", 0.5014, 0.2514, 0.1783], ["Ge", 0.5014, 0.7514, 0.1783], ["Ge", 0.1264, 0.1236, 0.1338], ["Ge", 0.3736, 0.3764, 0.1338], ["Ge", 0.1264, 0.6236, 0.1338], ["Ge", 0.3736, 0.8764, 0.1338], ["Ge", 0.6264, 0.1236, 0.1338], ["Ge", 0.8736, 0.3764, 0.1338], ["Ge", 0.6264, 0.6236, 0.1338], ["Ge", 0.8736, 0.8764, 0.1338], ["Ge", 0.0057, 0.9972, 0.0856], ["Ge", 0.251, 0.2501, 0.0853], ["Ge", 0.9984, 0.5039, 0.0877], ["Ge", 0.2531, 0.7503, 0.0883], ["Ge", 0.4959, 0.003, 0.0878], ["Ge", 0.7534, 0.2494, 0.0885], ["Ge", 0.501, 0.4998, 0.0873], ["Ge", 0.7476, 0.756, 0.0859], ["Ge", 0.374, 0.1199, 0.0383], ["Ge", 0.3741, 0.6242, 0.0418], ["Ge", 0.8758, 0.1232, 0.0416], ["Ge", 0.8787, 0.6348, 0.0411], ["Si", 0.1293, 0.3859, 0.0439], ["Si", 0.1438, 0.8788, 0.0424], ["Si", 0.6321, 0.3782, 0.0459], ["Si", 0.6244, 0.8891, 0.0431], ["Si", 0.273, 0.9763, 0.9906], ["Si", 0.2289, 0.5237, 0.9981], ["Si", 0.729, 0.024, 0.9977], ["Si", 0.7642, 0.4908, 0.0021], ["Ge", 0.9889, 0.2764, 0.0003], ["Ge", 0.0407, 0.7368, 0.9984], ["Ge", 0.5307, 0.2348, 0.0006], ["Ge", 0.4812, 0.7773, 0.9996], ["O", 0.7678, 0.4773, 0.7761], ["O", 0.0037, 0.5183, 0.8951], ["O", 0.6645, 0.7195, 0.6477], ["Hf", 0.9104, 0.7518, 0.7469], ["O", 0.8182, 0.7052, 0.7999], ["Ga", 0.1202, 0.6359, 0.5166], ["O", 0.4378, 0.976, 0.7472], ["Hf", 0.5119, 0.7805, 0.6194], ["O", 0.5521, 0.5695, 0.7239], ["O", 0.7038, 0.4456, 0.6592], ["Hf", 0.3255, 0.9309, 0.696], ["O", 0.3564, 0.4103, 0.5785], ["Hf", 0.8791, 0.1584, 0.855], ["O", 0.0076, 0.0717, 0.6358], ["O", 0.267, 0.2958, 0.7997], ["O", 0.8018, 0.9657, 0.6384], ["O", 0.0519, 0.7955, 0.7883], ["Ga", 0.9122, 0.0238, 0.6839], ["O", 0.2918, 0.4623, 0.9562], ["O", 0.935, 0.41, 0.691], ["O", 0.3809, 0.6844, 0.6349], ["N", 0.5105, 0.4862, 0.8838], ["O", 0.5315, 0.7129, 0.9458], ["N", 0.3731, 0.8756, 0.9685], ["Hf", 0.8718, 0.416, 0.9204], ["Hf", 0.3786, 0.3755, 0.9116], ["Ga", 0.8571, 0.393, 0.637], ["Ga", 0.4144, 0.8064, 0.9154], ["Hf", 0.3056, 0.5239, 0.6255], ["Ga", 0.9267, 0.6387, 0.5875], ["O", 0.6238, 0.987, 0.8066], ["Hf", 0.4809, 0.0752, 0.6145], ["Hf", 0.1578, 0.0278, 0.5986], ["Hf", 0.8827, 0.8642, 0.5273], ["N", 0.7928, 0.2389, 0.6296], ["Hf", 0.9318, 0.6493, 0.8511], ["N", 0.1058, 0.1364, 0.4699], ["Hf", 0.1018, 0.7587, 0.6735], ["Ga", 0.5936, 0.5648, 0.9268], ["O", 0.519, 0.7104, 0.5571], ["N", 0.3587, 0.8383, 0.472], ["N", 0.7661, 0.2895, 0.8907], ["N", 0.1698, 0.062, 0.765], ["N", 0.9125, 0.141, 0.7263], ["N", 0.3161, 0.1493, 0.6098], ["O", 0.8843, 0.0347, 0.8089], ["Hf", 0.1915, 0.6618, 0.7741], ["O", 0.1991, 0.052, 0.9552], ["O", 0.5408, 0.7158, 0.8266], ["N", 0.2725, 0.628, 0.5404], ["Ga", 0.1553, 0.9205, 0.7908], ["Hf", 0.7676, 0.0882, 0.7677], ["N", 0.2901, 0.3212, 0.5044], ["Ga", 0.436, 0.5962, 0.8463], ["Hf", 0.86, 0.1019, 0.5956], ["Ga", 0.6431, 0.0815, 0.522], ["O", 0.3811, 0.0582, 0.8182], ["O", 0.9015, 0.2252, 0.5438], ["O", 0.1526, 0.5965, 0.652], ["O", 0.4927, 0.5158, 0.4982], ["Ga", 0.6714, 0.5858, 0.684], ["O", 0.7741, 0.0302, 0.8863], ["Ga", 0.6405, 0.2258, 0.9241], ["Hf", 0.417, 0.4682, 0.7465], ["O", 0.3956, 0.4476, 0.6735], ["Ga", 0.6307, 0.0088, 0.8637], ["O", 0.3356, 0.6858, 0.8876], ["O", 0.5632, 0.79, 0.754], ["N", 0.9252, 0.4762, 0.5914], ["O", 0.0791, 0.5551, 0.8085], ["O", 0.9697, 0.8727, 0.703], ["Hf", 0.3299, 0.1541, 0.7666], ["Hf", 0.8466, 0.34, 0.7472], ["O", 0.5534, 0.4787, 0.7985], ["O", 0.7316, 0.9625, 0.7229], ["N", 0.7841, 0.25, 0.8045], ["O", 0.4155, 0.2931, 0.7339], ["N", 0.1399, 0.6251, 0.9727], ["N", 0.7344, 0.5226, 0.9504], ["Hf", 0.3525, 0.8068, 0.5376], ["O", 0.0176, 0.4985, 0.502], ["Hf", 0.1674, 0.6045, 0.906], ["Ga", 0.6652, 0.2708, 0.6674], ["N", 0.0147, 0.2764, 0.943], ["O", 0.5544, 0.1525, 0.8775], ["Hf", 0.4683, 0.8782, 0.8029], ["O", 0.515, 0.2145, 0.6559], ["Ga", 0.7996, 0.8056, 0.6307], ["O", 0.4493, 0.9125, 0.5822], ["N", 0.7591, 0.7712, 0.4931], ["O", 0.1364, 0.1886, 0.5644], ["Hf", 0.1315, 0.382, 0.8238], ["Hf", 0.119, 0.1623, 0.9129], ["Ga", 0.2868, 0.2588, 0.5622], ["O", 0.7009, 0.2509, 0.7241], ["O", 0.1327, 0.6749, 0.4601], ["O", 0.0039, 0.7235, 0.5443], ["O", 0.2876, 0.8222, 0.8011], ["O", 0.1742, 0.2768, 0.7106], ["O", 0.9472, 0.7318, 0.6366], ["O", 0.7896, 0.7433, 0.575], ["O", 0.0846, 0.7232, 0.8732], ["O", 0.1977, 0.3791, 0.6423], ["Hf", 0.1119, 0.4446, 0.6947], ["Hf", 0.6487, 0.6436, 0.5201], ["O", 0.7684, 0.6685, 0.7213], ["Hf", 0.8827, 0.4034, 0.5341], ["O", 0.8034, 0.5113, 0.8606], ["O", 0.0032, 0.0417, 0.8914], ["O", 0.0377, 0.6448, 0.724], ["O", 0.2376, 0.5181, 0.7342], ["Ga", 0.5818, 0.9114, 0.7147], ["N", 0.6444, 0.1321, 0.9752], ["O", 0.2222, 0.9075, 0.5577], ["O", 0.6908, 0.2, 0.4859], ["O", 0.0429, 0.2529, 0.8567], ["O", 0.475, 0.9257, 0.877], ["O", 0.2334, 0.4553, 0.8732], ["O", 0.9512, 0.9327, 0.4755], ["O", 0.3426, 0.5783, 0.7974], ["O", 0.5781, 0.139, 0.5704], ["O", 0.0094, 0.8237, 0.9536], ["O", 0.8755, 0.3647, 0.4635], ["Ga", 0.3445, 0.4789, 0.523], ["O", 0.8716, 0.3923, 0.989], ["O", 0.5325, 0.9839, 0.4982], ["O", 0.0228, 0.3331, 0.7703], ["O", 0.9996, 0.0047, 0.5581], ["O", 0.8426, 0.7685, 0.8835], ["O", 0.7717, 0.0005, 0.5477], ["O", 0.7376, 0.497, 0.5288], ["Ga", 0.0344, 0.1399, 0.523], ["Ga", 0.0663, 0.1796, 0.7435], ["Hf", 0.3321, 0.2676, 0.6703], ["O", 0.3148, 0.104, 0.6976], ["Hf", 0.6512, 0.6369, 0.7776], ["O", 0.6228, 0.6335, 0.4527], ["O", 0.1954, 0.9042, 0.649], ["O", 0.7907, 0.9351, 0.9645], ["N", 0.4903, 0.9211, 0.6641], ["Ga", 0.4018, 0.0965, 0.8733], ["N", 0.5049, 0.3071, 0.9491], ["Hf", 0.6974, 0.3948, 0.8327], ["O", 0.2322, 0.7849, 0.7199], ["O", 0.2969, 0.208, 0.8936], ["Hf", 0.898, 0.9042, 0.916]]}, "structure_after_r2scan": {"lattice_angstrom": [[11.229, 0.0, 0.0], [0.0, 11.229, 0.0], [0.0, 0.0, 31.48]], "sites_fractional": [["Ge", 0.0239, 0.0173, 0.4388], ["Ge", 0.2237, 0.2409, 0.4577], ["Ge", 0.982, 0.4763, 0.4456], ["Ge", 0.2504, 0.7591, 0.4391], ["Ge", 0.462, 0.9516, 0.4509], ["Ge", 0.7584, 0.2573, 0.4435], ["Ge", 0.511, 0.5151, 0.4425], ["Ge", 0.732, 0.7441, 0.4382], ["Ge", 0.363, 0.1187, 0.4105], ["Ge", 0.3661, 0.6188, 0.3984], ["Ge", 0.8705, 0.1192, 0.3991], ["Ge", 0.8751, 0.6224, 0.4009], ["Si", 0.1293, 0.3704, 0.4042], ["Si", 0.1342, 0.8844, 0.3954], ["Si", 0.6253, 0.3743, 0.4009], ["Si", 0.6122, 0.8785, 0.3992], ["Si", 0.2557, 0.0071, 0.3557], ["Si", 0.2435, 0.493, 0.3567], ["Si", 0.743, 0.9969, 0.3564], ["Si", 0.7483, 0.498, 0.3567], ["Ge", 0.0007, 0.2515, 0.3575], ["Ge", 0.003, 0.752, 0.3571], ["Ge", 0.4948, 0.2439, 0.3605], ["Ge", 0.4979, 0.7467, 0.3556], ["Ge", 0.1264, 0.1236, 0.3121], ["Ge", 0.3736, 0.3764, 0.3121], ["Ge", 0.1264, 0.6236, 0.3121], ["Ge", 0.3736, 0.8764, 0.3121], ["Ge", 0.6264, 0.1236, 0.3121], ["Ge", 0.8736, 0.3764, 0.3121], ["Ge", 0.6264, 0.6236, 0.3121], ["Ge", 0.8736, 0.8764, 0.3121], ["Ge", 0.0014, 0.9986, 0.2665], ["Ge", 0.2486, 0.2514, 0.2665], ["Ge", 0.0014, 0.4986, 0.2665], ["Ge", 0.2486, 0.7514, 0.2665], ["Ge", 0.5014, 0.9986, 0.2665], ["Ge", 0.7486, 0.2514, 0.2665], ["Ge", 0.5014, 0.4986, 0.2665], ["Ge", 0.7486, 0.7514, 0.2665], ["Ge", 0.3736, 0.1236, 0.222], ["Ge", 0.3736, 0.6236, 0.222], ["Ge", 0.8736, 0.1236, 0.222], ["Ge", 0.8736, 0.6236, 0.222], ["Si", 0.1264, 0.3764, 0.2219], ["Si", 0.1264, 0.8764, 0.2219], ["Si", 0.6264, 0.3764, 0.2219], ["Si", 0.6264, 0.8764, 0.2219], ["Si", 0.2486, 0.9986, 0.1784], ["Si", 0.2486, 0.4986, 0.1784], ["Si", 0.7486, 0.9986, 0.1784], ["Si", 0.7486, 0.4986, 0.1784], ["Ge", 0.0014, 0.2514, 0.1783], ["Ge", 0.0014, 0.7514, 0.1783], ["Ge", 0.5014, 0.2514, 0.1783], ["Ge", 0.5014, 0.7514, 0.1783], ["Ge", 0.1264, 0.1236, 0.1338], ["Ge", 0.3736, 0.3764, 0.1338], ["Ge", 0.1264, 0.6236, 0.1338], ["Ge", 0.3736, 0.8764, 0.1338], ["Ge", 0.6264, 0.1236, 0.1338], ["Ge", 0.8736, 0.3764, 0.1338], ["Ge", 0.6264, 0.6236, 0.1338], ["Ge", 0.8736, 0.8764, 0.1338], ["Ge", 0.0056, 0.9965, 0.0866], ["Ge", 0.2509, 0.2488, 0.0863], ["Ge", 0.9975, 0.5038, 0.0881], ["Ge", 0.2537, 0.749, 0.0889], ["Ge", 0.4952, 0.0018, 0.0884], ["Ge", 0.7544, 0.2477, 0.089], ["Ge", 0.5015, 0.4985, 0.0884], ["Ge", 0.748, 0.7541, 0.0868], ["Ge", 0.371, 0.1168, 0.0388], ["Ge", 0.3733, 0.6197, 0.0425], ["Ge", 0.8741, 0.1184, 0.0418], ["Ge", 0.8753, 0.6319, 0.0408], ["Si", 0.1283, 0.3833, 0.0449], ["Si", 0.1405, 0.8753, 0.0434], ["Si", 0.6295, 0.3746, 0.047], ["Si", 0.6223, 0.8845, 0.0443], ["Si", 0.2691, 0.9706, 0.9924], ["Si", 0.2269, 0.5212, 0.9994], ["Si", 0.7247, 0.0187, 0.9994], ["Si", 0.7624, 0.4839, 0.0036], ["Ge", 0.987, 0.2736, 0.0026], ["Ge", 0.0391, 0.7336, 0.9998], ["Ge", 0.5284, 0.2318, 0.0029], ["Ge", 0.4787, 0.7732, 0.0012], ["O", 0.7604, 0.466, 0.7781], ["O", 0.9986, 0.5113, 0.8976], ["O", 0.6558, 0.7129, 0.6492], ["Hf", 0.9017, 0.7435, 0.748], ["O", 0.8117, 0.6935, 0.8013], ["Ga", 0.1155, 0.6295, 0.5193], ["O", 0.4253, 0.9654, 0.7488], ["Hf", 0.5043, 0.7723, 0.6205], ["O", 0.5449, 0.5609, 0.7251], ["O", 0.6963, 0.4377, 0.6604], ["Hf", 0.3164, 0.9239, 0.6965], ["O", 0.3543, 0.4, 0.5801], ["Hf", 0.871, 0.1482, 0.8562], ["O", 0.9987, 0.0617, 0.6374], ["O", 0.2577, 0.2843, 0.802], ["O", 0.7912, 0.9584, 0.639], ["O", 0.0424, 0.7859, 0.7896], ["Ga", 0.9007, 0.0162, 0.6851], ["O", 0.2896, 0.4582, 0.9578], ["O", 0.9273, 0.4024, 0.6922], ["O", 0.3771, 0.6738, 0.6374], ["N", 0.5053, 0.4784, 0.8852], ["O", 0.5269, 0.7057, 0.9479], ["N", 0.3694, 0.8693, 0.9707], ["Hf", 0.8669, 0.4063, 0.9214], ["Hf", 0.3736, 0.3691, 0.9131], ["Ga", 0.8494, 0.3851, 0.6376], ["Ga", 0.4084, 0.7979, 0.9172], ["Hf", 0.2956, 0.5178, 0.6247], ["Ga", 0.9178, 0.631, 0.5883], ["O", 0.6141, 0.9794, 0.8078], ["Hf", 0.4758, 0.0666, 0.6155], ["Hf", 0.1485, 0.0189, 0.5995], ["Hf", 0.8796, 0.8581, 0.5275], ["N", 0.7868, 0.2303, 0.6319], ["Hf", 0.9265, 0.6405, 0.8527], ["N", 0.1, 0.1328, 0.4712], ["Hf", 0.0923, 0.7523, 0.6746], ["Ga", 0.5886, 0.556, 0.9283], ["O", 0.5128, 0.7051, 0.5587], ["N", 0.3591, 0.8355, 0.4748], ["N", 0.7603, 0.2799, 0.8922], ["N", 0.1596, 0.0558, 0.7676], ["N", 0.9032, 0.1327, 0.7279], ["N", 0.3107, 0.1412, 0.6112], ["O", 0.8747, 0.0235, 0.8104], ["Hf", 0.1832, 0.6531, 0.7754], ["O", 0.1946, 0.0446, 0.9567], ["O", 0.5347, 0.7081, 0.8284], ["N", 0.2657, 0.6169, 0.5456], ["Ga", 0.1468, 0.9108, 0.7909], ["Hf", 0.759, 0.0788, 0.7693], ["N", 0.2815, 0.315, 0.5059], ["Ga", 0.4309, 0.5862, 0.8466], ["Hf", 0.8514, 0.095, 0.5966], ["Ga", 0.6431, 0.0821, 0.523], ["O", 0.3725, 0.0495, 0.8198], ["O", 0.8978, 0.221, 0.5467], ["O", 0.1447, 0.5909, 0.6525], ["O", 0.4859, 0.5116, 0.4991], ["Ga", 0.6633, 0.5781, 0.685], ["O", 0.7651, 0.0205, 0.8879], ["Ga", 0.6342, 0.2185, 0.9257], ["Hf", 0.4065, 0.4604, 0.7458], ["O", 0.3836, 0.4406, 0.675], ["Ga", 0.6219, 0.0, 0.8649], ["O", 0.3311, 0.6765, 0.8893], ["O", 0.5547, 0.7821, 0.7556], ["N", 0.9191, 0.4683, 0.5923], ["O", 0.0717, 0.5463, 0.8102], ["O", 0.9611, 0.8654, 0.7045], ["Hf", 0.3209, 0.1438, 0.7678], ["Hf", 0.8374, 0.3303, 0.7476], ["O", 0.5459, 0.4731, 0.8006], ["O", 0.7227, 0.9527, 0.7243], ["N", 0.7751, 0.2393, 0.8062], ["O", 0.4044, 0.2856, 0.7358], ["N", 0.1376, 0.6217, 0.9743], ["N", 0.729, 0.5114, 0.9519], ["Hf", 0.3459, 0.7987, 0.5394], ["O", 0.0115, 0.4957, 0.5033], ["Hf", 0.1625, 0.596, 0.9073], ["Ga", 0.6567, 0.2631, 0.6683], ["N", 0.0121, 0.2689, 0.9455], ["O", 0.547, 0.1438, 0.8796], ["Hf", 0.459, 0.8688, 0.8043], ["O", 0.5062, 0.2054, 0.6578], ["Ga", 0.7905, 0.7985, 0.6312], ["O", 0.4397, 0.9053, 0.5833], ["N", 0.7558, 0.7662, 0.4939], ["O", 0.1324, 0.1793, 0.5655], ["Hf", 0.1232, 0.3716, 0.8251], ["Hf", 0.1124, 0.1537, 0.9142], ["Ga", 0.2815, 0.2505, 0.5633], ["O", 0.6909, 0.2432, 0.7254], ["O", 0.134, 0.6779, 0.4643], ["O", 0.9982, 0.7176, 0.5466], ["O", 0.2786, 0.8138, 0.8031], ["O", 0.1634, 0.2719, 0.7112], ["O", 0.9374, 0.7243, 0.6378], ["O", 0.7802, 0.7345, 0.5757], ["O", 0.0798, 0.7149, 0.8748], ["O", 0.1897, 0.3725, 0.6422], ["Hf", 0.1034, 0.44, 0.6942], ["Hf", 0.6446, 0.6404, 0.5217], ["O", 0.76, 0.659, 0.7229], ["Hf", 0.8756, 0.3968, 0.5342], ["O", 0.7998, 0.4998, 0.8623], ["O", 0.9951, 0.0333, 0.8941], ["O", 0.0286, 0.6367, 0.7247], ["O", 0.2266, 0.5098, 0.7355], ["Ga", 0.5726, 0.9022, 0.7158], ["N", 0.6406, 0.1283, 0.9777], ["O", 0.2133, 0.8958, 0.5595], ["O", 0.6947, 0.2089, 0.491], ["O", 0.0346, 0.2444, 0.8591], ["O", 0.4667, 0.9178, 0.8786], ["O", 0.2271, 0.4451, 0.8748], ["O", 0.9491, 0.9287, 0.4769], ["O", 0.3353, 0.5707, 0.7982], ["O", 0.5834, 0.1292, 0.5741], ["O", 0.0037, 0.822, 0.9558], ["O", 0.8723, 0.3624, 0.4646], ["Ga", 0.34, 0.47, 0.5245], ["O", 0.8702, 0.3877, 0.991], ["O", 0.5313, 0.9902, 0.4985], ["O", 0.0115, 0.321, 0.7734], ["O", 0.9936, 0.9999, 0.5596], ["O", 0.8379, 0.7569, 0.8861], ["O", 0.7681, 0.9938, 0.5478], ["O", 0.7321, 0.494, 0.5305], ["Ga", 0.0283, 0.1352, 0.524], ["Ga", 0.0577, 0.1724, 0.7442], ["Hf", 0.3229, 0.2596, 0.6708], ["O", 0.304, 0.0966, 0.6994], ["Hf", 0.6439, 0.6281, 0.7789], ["O", 0.6178, 0.6313, 0.4547], ["O", 0.1871, 0.8963, 0.6501], ["O", 0.7839, 0.928, 0.9662], ["N", 0.4823, 0.9149, 0.6652], ["Ga", 0.3943, 0.0893, 0.8745], ["N", 0.4994, 0.3024, 0.9511], ["Hf", 0.6908, 0.3861, 0.834], ["O", 0.2213, 0.7791, 0.7216], ["O", 0.2915, 0.2003, 0.896], ["Hf", 0.8901, 0.8959, 0.9176]]}, "definitions": "The barrier for holes is the channel's valence edge less the insulator's, and that for electrons is the insulator's conduction edge less the channel's. By our own rule, the glass's valence edge passes over one filled level for every 20 anions, which in oxides usually puts it 0.2 to 0.7 eV under the highest, and with nitrogen can put it further. Its conduction edge passes over up to as many empty levels that are spread over fewer than ten atoms.", "run_times": ["r²SCAN and HSE06 on the channel's crystal in our DFT code (8 atoms): 227 s on 16 vCPUs (AMD EPYC).", "melt, quench and vibrations of the glass with PET-MAD, 6 runs (111 atoms): 2,566 to 2,817 s each on 4 vCPUs (AMD EPYC).", "r²SCAN relaxation of the glass in our DFT code, 6 runs (111 atoms): 269 to 563 s each on 16 vCPUs (Intel Xeon).", "levels of the glass in our DFT code, once with HSE06 and twice with dielectric-dependent PBE0, 6 runs (111 atoms): 562 to 1,971 s each on 16 vCPUs (AMD EPYC, Intel Xeon).", "melt and quench of the insulator on the channel with PET-MAD, 10 runs (234 atoms): 427 to 1,447 s each on 16 vCPUs (AMD EPYC, Intel Xeon).", "r²SCAN relaxation of the stack in our DFT code, 10 runs (234 atoms): 236 to 748 s each on 16 vCPUs (AMD EPYC, Intel Xeon)."]}